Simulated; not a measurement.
{"material": "amorphous Hf₀.₈Si₀.₂O₁.₄₅N₀.₃₆ on SiGe", "family": "amorphous insulators on silicon, germanium and other cubic channels", "design": {"channel": "SiGe", "host": "Hf", "guest": "Si", "share": 0.2, "nitrogen": 0.2}, "what": "one cell of amorphous Hf₀.₈Si₀.₂O₁.₄₅N₀.₃₆", "formula": "Hf28N12O52Si7", "method": "Quenched from the melt with the learned potential PET-MAD, which also gave the vibrations, and relaxed with its cell in r²SCAN (our DFT code). The gap with vibrations is from one snapshot, so its difference from the gap at rest is noisy. A gap is at Γ. It passes over one filled level for every 20 anions, and up to as many empty ones that are spread over fewer than ten atoms. The optical permittivity is from r²SCAN in VASP.", "check_against_measurements": {"summary": "This method failed its check, against internal photoemission from one group on 12 channels and photoemission from seven groups on silicon. Between channels, a change in the insulator's conduction edge over the channel's valence edge was 0.68 eV off (root mean square), where 0.5 was allowed and predicting no change gives 0.70. A change of insulator was 0.69 eV off for electrons, against 0.64, and 0.87 for holes, against 0.92. Without silica, both were about twice as far off as predicting no change. Against internal photoemission, the conduction edges of insulators other than silica lay 0.5 eV too low on silicon, on average, and 0.5 eV too high on germanium. Barriers for holes were 0.7 eV too high on average, and Al₂O₃'s and HfO₂'s on silicon 0.9 to 2.3 eV too high. Nine of the alloy channels weren't compared, SiGe among them. The channel's gap, which the barrier for electrons subtracts, is unchecked, as are the density, the permittivity and the bonds.", "properties": {}}, "caveats": ["By our own rule, a cell is partly crystallised if its cations' strongest Bragg peak is over half a perfect crystal's. Glassy ones have 0.15 to 0.4 of it, and some lie between.", "The hybrid's gaps of these glasses can miss those of real films by about 2 eV either way. Silica's is 9.9 eV against a measured 8.9 (Afanas'ev and Stesmans, 2000)."], "quench_ps": 13.8, "partly_crystallised": false, "density_g_cm3": 7.591, "optical_permittivity_zz": 4.066, "gap_ev": {"r2scan": 3.802, "hse06": 4.733, "dielectric_dependent_pbe0": 5.45, "dielectric_dependent_pbe0_with_vibrations": 5.407}, "cations": {"Hf": {"anions_around": 5.893, "median_bond_angstrom": 2.097}, "Si": {"anions_around": 4.0, "median_bond_angstrom": 1.652}}, "largest_force_left_ev_angstrom": 0.048, "structure_from_learned_potential": {"lattice_angstrom": [[11.074, 0.0, 0.0], [0.0, 11.074, 0.0], [0.0, 0.0, 11.074]], "sites_fractional": [["O", 0.6447, 0.7926, 0.4442], ["Hf", 0.0682, 0.387, 0.5781], ["Hf", 0.3312, 0.2584, 0.6241], ["Hf", 0.9527, 0.0706, 0.3446], ["O", 0.7861, 0.6466, 0.3217], ["O", 0.9599, 0.7886, 0.2601], ["O", 0.2523, 0.2442, 0.0477], ["Hf", 0.7533, 0.9854, 0.0717], ["Hf", 0.3414, 0.8435, 0.7349], ["Si", 0.475, 0.5639, 0.6458], ["O", 0.958, 0.5199, 0.2136], ["N", 0.9399, 0.4495, 0.4544], ["Hf", 0.2743, 0.0093, 0.4544], ["Hf", 0.7736, 0.5045, 0.1996], ["O", 0.6402, 0.885, 0.2051], ["O", 0.3795, 0.5346, 0.305], ["O", 0.2189, 0.5278, 0.1089], ["O", 0.0727, 0.1242, 0.9504], ["Hf", 0.3979, 0.5383, 0.121], ["N", 0.4525, 0.8813, 0.8798], ["Hf", 0.4913, 0.995, 0.2095], ["Hf", 0.2858, 0.8476, 0.9992], ["O", 0.6934, 0.3494, 0.7971], ["O", 0.2378, 0.7316, 0.8464], ["N", 0.4493, 0.6234, 0.5054], ["O", 0.7343, 0.3112, 0.5569], ["O", 0.8665, 0.9357, 0.4542], ["Si", 0.6415, 0.356, 0.6642], ["O", 0.2929, 0.8461, 0.5568], ["Hf", 0.8422, 0.7309, 0.9395], ["N", 0.1438, 0.8974, 0.1121], ["O", 0.95, 0.7092, 0.5508], ["Hf", 0.6902, 0.4746, 0.9226], ["O", 0.532, 0.5364, 0.9754], ["O", 0.8258, 0.5618, 0.0183], ["N", 0.1566, 0.5494, 0.6287], ["O", 0.6382, 0.061, 0.5346], ["Hf", 0.1978, 0.0838, 0.1208], ["O", 0.022, 0.1462, 0.1785], ["O", 0.4888, 0.3701, 0.427], ["N", 0.7145, 0.3916, 0.3389], ["O", 0.1428, 0.2641, 0.6891], ["Hf", 0.9042, 0.878, 0.625], ["O", 0.2317, 0.9553, 0.8416], ["O", 0.3243, 0.1987, 0.8212], ["O", 0.8864, 0.2176, 0.4164], ["Hf", 0.1378, 0.0936, 0.7742], ["O", 0.9371, 0.4473, 0.6952], ["O", 0.405, 0.7146, 0.0539], ["Hf", 0.5409, 0.7221, 0.9125], ["O", 0.9885, 0.3382, 0.0304], ["N", 0.5343, 0.1649, 0.2808], ["Si", 0.9736, 0.1936, 0.04], ["N", 0.5971, 0.0794, 0.0536], ["O", 0.5895, 0.5664, 0.2063], ["O", 0.0142, 0.6933, 0.0423], ["O", 0.3965, 0.1674, 0.4737], ["N", 0.2359, 0.3574, 0.4679], ["O", 0.3728, 0.4544, 0.6655], ["Hf", 0.26, 0.5572, 0.7955], ["N", 0.4043, 0.9185, 0.3528], ["O", 0.0111, 0.0047, 0.6882], ["O", 0.5902, 0.0712, 0.7752], ["O", 0.5253, 0.2697, 0.6376], ["O", 0.2643, 0.1343, 0.2832], ["Hf", 0.4781, 0.0645, 0.9156], ["Hf", 0.274, 0.5427, 0.4641], ["Hf", 0.3537, 0.2867, 0.3249], ["Si", 0.0168, 0.8176, 0.1247], ["N", 0.4382, 0.6622, 0.7556], ["Hf", 0.5869, 0.209, 0.4531], ["Si", 0.826, 0.3523, 0.4369], ["O", 0.9049, 0.8779, 0.0422], ["Hf", 0.9742, 0.6179, 0.3775], ["O", 0.1502, 0.6257, 0.3759], ["Hf", 0.5778, 0.2543, 0.1204], ["O", 0.4319, 0.3573, 0.1689], ["Hf", 0.5615, 0.5249, 0.3765], ["O", 0.1035, 0.008, 0.4107], ["O", 0.3179, 0.4316, 0.9124], ["Hf", 0.0536, 0.5088, 0.0518], ["N", 0.362, 0.0063, 0.0704], ["O", 0.8423, 0.1364, 0.0195], ["O", 0.8257, 0.0008, 0.2382], ["O", 0.267, 0.0787, 0.63], ["O", 0.6916, 0.829, 0.9726], ["O", 0.7426, 0.9092, 0.6876], ["Si", 0.3359, 0.2901, 0.9397], ["O", 0.7011, 0.6398, 0.8429], ["O", 0.4796, 0.2598, 0.9626], ["O", 0.086, 0.5465, 0.8678], ["Hf", 0.4728, 0.8115, 0.4792], ["Hf", 0.9984, 0.6061, 0.7089], ["Hf", 0.77, 0.8349, 0.3271], ["O", 0.5051, 0.8993, 0.6369], ["O", 0.707, 0.3729, 0.078], ["O", 0.6074, 0.4975, 0.631], ["O", 0.926, 0.7609, 0.7844], ["Si", 0.6232, 0.9885, 0.6612]]}, "structure_after_r2scan": {"lattice_angstrom": [[11.203, -0.277, 0.19], [-0.277, 10.858, 0.26], [0.19, 0.26, 11.155]], "sites_fractional": [["O", 0.6275, 0.7593, 0.4363], ["Hf", 0.0747, 0.3778, 0.5831], ["Hf", 0.3366, 0.2576, 0.626], ["Hf", 0.9566, 0.0643, 0.3479], ["O", 0.7809, 0.6247, 0.3507], ["O", 0.9387, 0.7828, 0.2484], ["O", 0.247, 0.2301, 0.0386], ["Hf", 0.7514, 0.9863, 0.0783], ["Hf", 0.332, 0.8726, 0.7351], ["Si", 0.4703, 0.5624, 0.6405], ["O", 0.9507, 0.5287, 0.213], ["N", 0.9584, 0.4426, 0.4527], ["Hf", 0.2739, 0.012, 0.4568], ["Hf", 0.7728, 0.4885, 0.203], ["O", 0.6392, 0.8803, 0.2135], ["O", 0.3389, 0.5064, 0.2903], ["O", 0.2057, 0.5463, 0.0929], ["O", 0.0535, 0.1319, 0.9369], ["Hf", 0.3783, 0.5309, 0.1111], ["N", 0.4465, 0.8882, 0.8756], ["Hf", 0.492, 0.9877, 0.2116], ["Hf", 0.2828, 0.8456, 0.0038], ["O", 0.6787, 0.369, 0.7909], ["O", 0.2444, 0.7334, 0.844], ["N", 0.4374, 0.6173, 0.4974], ["O", 0.746, 0.3224, 0.5606], ["O", 0.8626, 0.9202, 0.4527], ["Si", 0.6431, 0.3633, 0.6551], ["O", 0.2908, 0.8342, 0.562], ["Hf", 0.8376, 0.7395, 0.9365], ["N", 0.1412, 0.8967, 0.1176], ["O", 0.9497, 0.7027, 0.5515], ["Hf", 0.6815, 0.482, 0.9231], ["O", 0.5302, 0.5423, 0.9825], ["O", 0.8216, 0.5652, 0.0149], ["N", 0.1621, 0.5471, 0.6298], ["O", 0.653, 0.0752, 0.5267], ["Hf", 0.2084, 0.0796, 0.1419], ["O", 0.0288, 0.1394, 0.1773], ["O", 0.5091, 0.3868, 0.4105], ["N", 0.7415, 0.3499, 0.3345], ["O", 0.1475, 0.251, 0.6891], ["Hf", 0.9, 0.869, 0.6265], ["O", 0.2222, 0.956, 0.8588], ["O", 0.3277, 0.2015, 0.8167], ["O", 0.9132, 0.2038, 0.443], ["Hf", 0.1272, 0.0856, 0.7815], ["O", 0.9423, 0.4347, 0.6963], ["O", 0.4059, 0.7151, 0.0526], ["Hf", 0.5375, 0.7291, 0.9046], ["O", 0.9927, 0.3419, 0.041], ["N", 0.5343, 0.1604, 0.279], ["Si", 0.9769, 0.1937, 0.0437], ["N", 0.5995, 0.0795, 0.0522], ["O", 0.6033, 0.5586, 0.2266], ["O", 0.007, 0.7063, 0.0299], ["O", 0.3956, 0.1734, 0.4758], ["N", 0.2429, 0.36, 0.4804], ["O", 0.3769, 0.444, 0.6813], ["Hf", 0.2617, 0.5592, 0.7941], ["N", 0.4, 0.9185, 0.3613], ["O", 0.0092, 0.9953, 0.6867], ["O", 0.6043, 0.0783, 0.7707], ["O", 0.5298, 0.2731, 0.6257], ["O", 0.2694, 0.1435, 0.2934], ["Hf", 0.4909, 0.0684, 0.9137], ["Hf", 0.2659, 0.5531, 0.4508], ["Hf", 0.3602, 0.3091, 0.3334], ["Si", 0.0076, 0.8245, 0.1167], ["N", 0.4443, 0.6642, 0.7465], ["Hf", 0.5971, 0.2235, 0.4363], ["Si", 0.8464, 0.3366, 0.4413], ["O", 0.9025, 0.8901, 0.0352], ["Hf", 0.9745, 0.6174, 0.3785], ["O", 0.1463, 0.647, 0.3709], ["Hf", 0.5692, 0.2528, 0.118], ["O", 0.4251, 0.3533, 0.1582], ["Hf", 0.599, 0.5612, 0.4005], ["O", 0.1049, 0.9992, 0.4076], ["O", 0.3188, 0.4346, 0.9215], ["Hf", 0.0427, 0.5196, 0.0473], ["N", 0.3654, 0.0014, 0.0782], ["O", 0.8402, 0.1458, 0.0351], ["O", 0.8262, 0.9987, 0.2436], ["O", 0.2722, 0.0556, 0.6419], ["O", 0.6883, 0.8345, 0.9726], ["O", 0.7373, 0.9069, 0.6796], ["Si", 0.3369, 0.2874, 0.9343], ["O", 0.699, 0.6501, 0.8408], ["O", 0.478, 0.2604, 0.9584], ["O", 0.0847, 0.5468, 0.8649], ["Hf", 0.4624, 0.8122, 0.4915], ["Hf", 0.0026, 0.5987, 0.7072], ["Hf", 0.7684, 0.8271, 0.3299], ["O", 0.5039, 0.9164, 0.6318], ["O", 0.7026, 0.3734, 0.0771], ["O", 0.6064, 0.507, 0.6089], ["O", 0.9255, 0.754, 0.7798], ["Si", 0.6296, 0.9992, 0.6546]]}, "run_times": ["r²SCAN and HSE06 on the channel's crystal in our DFT code (8 atoms): 40 s on 16 vCPUs (AMD EPYC).", "melt, quench and vibrations of the glass with PET-MAD, 6 runs (99 atoms): 924 to 2,653 s each on 4 vCPUs (AMD EPYC, Intel Xeon).", "r²SCAN relaxation of the glass in our DFT code, 6 runs (99 atoms): 152 to 981 s each on 16 vCPUs (AMD EPYC, Intel Xeon).", "levels of the glass in our DFT code, once with HSE06 and twice with dielectric-dependent PBE0, 6 runs (99 atoms): 371 to 793 s each on 16 vCPUs (AMD EPYC, Intel Xeon).", "melt and quench of the insulator on the channel with PET-MAD, 10 runs (229 atoms): 506 to 1,579 s each on 16 vCPUs (AMD EPYC, Intel Xeon).", "r²SCAN relaxation of the stack in our DFT code, 10 runs (229 atoms): 292 to 938 s each on 16 vCPUs (AMD EPYC, Intel Xeon)."]}